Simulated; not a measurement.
{"material": "amorphous Ni₅₀B₄₀Ta₁₀", "nominal_atomic_percent": {"B": 40.0, "Ni": 50.0, "Ta": 10.0}, "how_its_cells_were_made": "The learned potential PET-MAD-S 1.6 cooled 6 melts of about 100 atoms (starting temperature 3000 to 3700 K) at 81 to 100 K/ps, with its pressure corrected to DFT's, to 45% of their starting temperature, and then to 300 K in a few ps. VASP, in r²SCAN at one k-point, without spin, then relaxed each glass's atoms and volume at 0 K. So fast a quench leaves more disorder than a real glass has, and the composition may really crystallise or unmix.", "cell": "Number 5 of 6. One cell's values scatter about the glass's.", "atoms_in_the_cell": {"B": 40, "Ni": 50, "Ta": 10}, "structure": {"method": "A learned potential's quench, relaxed in r²SCAN by VASP.", "cubic_cell_side_angstrom": 9.794, "positions_angstrom": {"B": [[7.18, 5.02, 1.28], [8.73, 2.82, 4.25], [3.24, 4.12, 0.06], [1.69, 2.71, 7.21], [8.82, 3.7, 8.44], [5.9, 0.52, 1.43], [5.42, 3.91, 4.19], [5.18, 5.86, 7.66], [7.69, 5.49, 2.92], [8.36, 0.62, 9.01], [9.14, 5.37, 7.77], [7.85, 8.64, 6.43], [1.92, 9.06, 0.34], [4.42, 3.9, 2.79], [9.0, 8.18, 2.74], [2.08, 5.29, 9.33], [5.38, 4.46, 8.72], [0.41, 7.89, 9.6], [1.06, 0.98, 6.75], [2.8, 7.58, 3.04], [4.75, 0.55, 8.35], [5.3, 7.17, 4.76], [2.32, 2.86, 8.91], [0.66, 4.97, 2.18], [0.18, 6.93, 5.34], [4.62, 1.01, 2.42], [5.9, 2.89, 8.03], [4.77, 8.82, 7.26], [1.92, 6.93, 0.05], [1.62, 4.13, 5.87], [4.45, 0.26, 4.04], [7.66, 9.0, 3.62], [7.64, 2.61, 5.59], [2.94, 0.5, 4.87], [0.63, 1.81, 1.72], [5.18, 6.61, 1.14], [3.75, 6.43, 4.07], [9.34, 9.31, 4.06], [8.88, 7.93, 0.93], [6.43, 1.19, 5.77]], "Ni": [[3.24, 8.59, 8.59], [3.82, 7.04, 6.78], [7.27, 6.89, 4.36], [5.09, 4.54, 0.95], [0.88, 9.44, 8.36], [2.6, 2.3, 5.59], [0.23, 1.98, 8.4], [1.06, 7.6, 1.82], [2.86, 1.2, 7.91], [0.05, 9.73, 0.84], [3.39, 2.67, 1.68], [8.38, 8.41, 8.66], [6.2, 8.91, 5.19], [9.63, 5.01, 5.68], [3.95, 6.16, 9.25], [8.24, 0.67, 5.29], [6.27, 7.38, 7.04], [8.98, 1.34, 2.98], [2.31, 9.17, 6.43], [7.7, 2.19, 7.56], [9.78, 2.62, 5.99], [0.93, 0.77, 4.71], [3.4, 4.4, 4.46], [1.87, 1.31, 0.31], [5.59, 2.93, 5.91], [1.17, 8.18, 4.17], [3.4, 7.91, 1.1], [8.53, 6.85, 6.65], [7.36, 4.29, 4.46], [4.53, 0.66, 6.15], [7.62, 9.44, 1.54], [2.03, 6.09, 5.24], [6.48, 1.28, 9.51], [0.93, 4.29, 8.05], [4.27, 2.23, 3.94], [9.77, 8.81, 6.18], [3.64, 8.36, 4.69], [1.15, 3.59, 0.76], [4.11, 0.41, 0.53], [7.32, 7.01, 1.71], [8.72, 2.08, 0.59], [7.15, 3.73, 9.55], [6.42, 0.83, 3.59], [6.64, 9.79, 7.45], [8.77, 3.9, 2.41], [6.56, 6.09, 9.31], [5.53, 5.66, 3.04], [4.42, 2.58, 9.22], [5.27, 5.44, 5.56], [9.53, 6.2, 3.43]], "Ta": [[3.53, 4.23, 7.29], [2.82, 5.5, 1.96], [1.26, 6.87, 7.58], [1.25, 3.24, 3.56], [7.16, 4.7, 7.01], [2.43, 0.22, 2.63], [5.32, 8.4, 2.68], [6.43, 2.78, 2.11], [5.74, 8.44, 9.52], [9.4, 5.71, 0.26]]}}, "density": {"method": "The volume that VASP's r²SCAN gave after the learned potential's quench.", "known_error": "Against 31 measured amorphous metals it was 3% high on average, and its root-mean-square error in a change was 9%.", "g_per_cm3": 9.15}, "resistivity": {"method": "Calculated by the Kubo–Greenwood formula, in r²SCAN without spin, by our plane-wave PAW DFT code, at 500 eV on a shifted 3×3×3 mesh. The formula's delta function is broadened to a half-width of 0.1 eV at 1/e of its height. The conductivity is averaged over the axes. The structure is VASP's relaxed one, with no thermal motion, so the temperature enters only by the Fermi function. Spin–orbit coupling, localisation beyond the cell, and a real sample's impurities, voids and surfaces are left out.", "known_error": "It narrowly missed our bar on 93 measured amorphous metals with under 40% of Mn, Fe and Co. It was about 10% low on average, and the root-mean-square error of the logarithm was 26% (32% among films), against 53% for one constant. By a split made afterwards, the 71 that are based on transition metals give 21% against 28%, with 83% of clearly different pairs in the right order, where our bar is 85%. All ten that measure over 300 µΩ cm came out at 0.4 to 0.7 of that. Only one of the 93 held nitrogen, and none was a boride or phosphide of an early transition metal.", "at_300_k_microohm_cm": 172.0, "at_other_broadenings_microohm_cm": {"0.05 eV": 194.0, "0.2 eV": 171.0, "0.4 eV": 171.0}, "notes_on_the_results": {"cautions": ["Among the checked alloys that were calculated at 100 to 200 µΩ cm, one constant did as well as this method (22%), so a small difference from another such alloy may not be real."]}}, "density_of_states": {"method": "Our sums over the same levels, in r²SCAN without spin, by our plane-wave PAW DFT code, each broadened by exp(−x²/s²) with s = 0.15 eV, and counting both spins.", "known_error": "It wasn't checked against measurements. A measured Sommerfeld coefficient is larger than the bare one, by the electrons' coupling to vibrations and spins.", "at_the_fermi_level_per_ev_and_atom": 0.45}, "run_times": ["r²SCAN ground state and Kubo–Greenwood sums in our DFT code (100 atoms): 122 s on 16 vCPUs (AMD EPYC)."]}